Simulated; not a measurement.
{"formula": "AgCu2TeSe4", "space_group": "I-42m", "property": "electric field gradients and quadrupole couplings", "method": {"name": "r²SCAN+rVV10", "program": "dft", "known_error": "In our tests on 74 crystals, 83 quadrupole couplings of various elements lay typically 10% from the measured ones, and within 25% four times in five, though small ones can be far off."}, "notes": ["The gradients are for atoms at rest. Vzz is the tensor's principal value of largest size. A coupling is the size of eQVzz/h, for the isotope's tabulated quadrupole moment Q (Stone, IAEA, INDC(NDS)-0833, 2021).", "Spin–orbit coupling is left out, which can move the gradients at and beside Te. In our tests it moved some heavy elements' by next to nothing, and Bi's in Bi₂Se₃ by over half."], "caution": "Some of these results are doubtful; see the notes after them.", "values": {"sites": {"Ag": {"Vzz_1e21_V_per_m2": -0.68, "asymmetry": 0.0}, "Cu": {"Vzz_1e21_V_per_m2": -1.36, "asymmetry": 0.0, "Vzz_axis": "along c", "isotope": "63Cu", "quadrupole_coupling_size_MHz": 7.23, "highest_NQR_line_MHz": 3.61}, "Te": {"Vzz_1e21_V_per_m2": 7.71, "asymmetry": 0.0}, "Se": {"Vzz_1e21_V_per_m2": 30.8, "asymmetry": 0.08}}}, "structure": {"cell": {"a": 5.782, "c": 11.637}, "sites": [["Ag", "2a", 0, 0, 0], ["Cu", "4d", 0, 0.5, 0.25], ["Te", "2b", 0, 0, 0.5], ["Se", "8i", 0.2443, 0.2443, 0.146]], "relaxed_in": "r²SCAN+rVV10", "starting_structure": "a calculated one from the Alexandria database"}, "ground_state": {"method": "r²SCAN+rVV10", "program": "dft", "energy_above_hull_meV_per_atom": 92, "magnetic_order": "none"}, "notes_on_the_results": {"notes": ["By Löwdin's projections, Cu's d orbitals hold 9.71 electrons, and dxy + dx²−y² − (dxz + dyz)/2 − dz² is −0.08, with z along the axis of Vzz. These counts move charge from anions to cations, so they compare only between sites with like neighbours, and to about 0.03 electron. A positive imbalance makes Vzz more positive, but uneven p orbitals, which aren't counted, often outweigh it.", "At Ag, Te and Se, a coarser mesh of k-points may change the gradient by up to a quarter, or by 0.04 × 10²¹ V/m² where it is small."]}, "run_times": {"this_property": ["r²SCAN+rVV10 single point with electric field gradients, 2 runs (8 atoms): 16 s (972 k-points) and 24 s (2,025 k-points) on 16 vCPUs (AMD EPYC).", "r²SCAN+rVV10 single point (8 atoms, 432 k-points): 48 s on 4 vCPUs (AMD EPYC).", "Together these used 14 vCPU-minutes."]}}